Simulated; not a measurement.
{"formula": "NaCaMn2(HPO4)2(PO4)", "space_group": "C2/c", "property": "phonon spectrum", "method": {"name": "harmonic phonons by finite displacements in r²SCAN+U", "program": "The DFT code for the forces and phonopy 4.13 for the interpolation, with our own scripts for the force constants and sums", "known_error": "In our tests of r²SCAN on magnetic insulators, mostly with a U, the highest optical frequency at Γ, without any longitudinal shift, was typically 1% from the measured one and at worst 35% (17 crystals), and the entropy, which lacks the spins' part, up to 22% too low (4)."}, "notes": ["The force constants are from frozen waves at 6 distinct wavevectors, on a superlattice that is at least 13 Å across.", "The LO–TO splitting is from Born charges and ε∞ found by perturbation theory with PBEsol+U, on the crystal as relaxed in PBEsol+U, with a U of 3.9 eV on Mn, so the longitudinal modes and the highest frequency are less sure than the rest.", "The optical frequencies at Γ are without the shift of the longitudinal modes.", "The sums over the modes are given whether or not the crystal survives to each temperature, and leave out anharmonicity, thermal expansion and the spins' part.", "An instability between the calculated wavevectors could be missed, as could a weak one to a uniform strain.", "The Debye temperature is that of a Debye spectrum with the same mean frequency, and can lie far from the usual one, which rests on the sound waves.", "The dispersion's lines are in the reciprocal axes of the conventional cell, and run from Γ up to the wave that doubles the primitive cell. A point with * is interpolated, which is least sure for the lowest branches, and can make a real mode imaginary. At ζ = 0 the longitudinal modes have their shift for that direction. Only the lowest and the highest modes are listed, and … stands for the rest.", "Wavevectors q are in the reciprocal axes of the conventional cell.", "The remaining notes are on the crystal's structure and ground state.", "In our tests on oxides of divalent Mn or Ni, the gap in r²SCAN with a U was mostly too narrow, by up to 1.8 eV.", "r²SCAN+U can choose the wrong magnetic order, or give one to a crystal that really has none."], "values": {"has_imaginary_modes": false, "highest_frequency_cm-1": 2730, "optical_frequencies_at_gamma_cm-1": [94, 96, 100, 101, 107, 109, 110, 113, 114, 120, 121, 126, 127, 139, 140, 140, 145, 148, 152, 160, 162, 164, 166, 169, 174, 178, 182, 186, 197, 199, 203, 205, 207, 217, 220, 226, 231, 237, 239, 241, 242, 243, 248, 256, 260, 268, 269, 271, 274, 275, 284, 296, 297, 298, 300, 325, 342, 382, 386, 386, 395, 418, 425, 448, 449, 455, 464, 469, 477, 521, 531, 536, 536, 539, 541, 546, 551, 562, 563, 563, 567, 574, 575, 592, 601, 610, 613, 855, 857, 859, 865, 868, 876, 901, 925, 943, 946, 958, 963, 978, 983, 1007, 1014, 1016, 1028, 1033, 1047, 1069, 1082, 1084, 1085, 1096, 1111, 1117, 1148, 1364, 1365, 1393, 1401, 2527, 2554, 2556, 2597], "highest_longitudinal_frequency_at_gamma_cm-1": 2730, "frequencies_at_zone_boundary_cm-1": {"q = (1/2, 1/2, 0)": [51, 67, 67, 71, 86, 92, 102, 105, 106, 110, 117, 118, 119, 124, 135, 137, 142, 142, 144, 144, 147, 150, 158, 159, 160, 163, 174, 176, 176, 180, 180, 192, 193, 200, 206, 208, 210, 218, 224, 226, 233, 239, 246, 249, 252, 256, 258, 260, 263, 270, 272, 280, 280, 285, 297, 298, 309, 320, 329, 341, 384, 385, 392, 394, 420, 426, 440, 444, 450, 463, 483, 490, 528, 530, 531, 536, 541, 543, 551, 556, 564, 564, 567, 571, 572, 575, 593, 600, 611, 612, 855, 860, 861, 867, 872, 881, 901, 925, 942, 944, 961, 971, 989, 999, 1009, 1010, 1023, 1034, 1040, 1049, 1074, 1081, 1086, 1090, 1094, 1114, 1142, 1151, 1364, 1371, 1394, 1400, 2531, 2553, 2556, 2658], "q = (1, 0, 0)": [53, 57, 59, 85, 87, 95, 99, 102, 106, 111, 114, 124, 124, 128, 137, 138, 138, 141, 145, 148, 153, 153, 156, 161, 162, 163, 164, 171, 173, 179, 186, 188, 205, 210, 210, 211, 217, 220, 225, 226, 228, 230, 232, 241, 243, 257, 259, 261, 261, 268, 272, 273, 288, 290, 295, 296, 314, 320, 322, 331, 383, 388, 395, 395, 422, 427, 440, 442, 444, 462, 494, 501, 527, 528, 534, 539, 541, 543, 551, 556, 563, 566, 569, 570, 570, 576, 590, 600, 606, 611, 857, 859, 862, 868, 869, 890, 902, 925, 942, 943, 963, 984, 993, 996, 1013, 1015, 1024, 1024, 1035, 1048, 1078, 1079, 1084, 1092, 1101, 1111, 1123, 1164, 1364, 1367, 1394, 1401, 2530, 2539, 2560, 2686], "q = (0, 0, 1/2)": [73, 73, 93, 93, 99, 99, 107, 107, 114, 114, 119, 119, 130, 130, 142, 142, 147, 147, 148, 148, 155, 155, 158, 158, 176, 176, 178, 178, 184, 184, 196, 196, 201, 201, 210, 210, 215, 215, 218, 218, 227, 227, 234, 234, 246, 246, 264, 264, 272, 272, 277, 277, 279, 279, 292, 292, 311, 311, 342, 342, 384, 384, 393, 393, 427, 427, 447, 447, 456, 456, 466, 466, 527, 527, 535, 535, 540, 540, 551, 551, 559, 559, 569, 569, 575, 575, 596, 596, 618, 618, 860, 860, 866, 866, 881, 881, 900, 900, 944, 944, 964, 964, 988, 988, 1005, 1005, 1022, 1022, 1037, 1037, 1066, 1066, 1099, 1099, 1127, 1127, 1160, 1160, 1365, 1365, 1397, 1397, 2541, 2541, 2578, 2578], "q = (1/2, 1/2, 1/2)": [81, 82, 87, 90, 101, 101, 104, 105, 113, 116, 118, 121, 129, 130, 133, 139, 141, 144, 154, 154, 159, 160, 161, 167, 167, 171, 182, 184, 184, 186, 186, 191, 197, 199, 204, 204, 213, 217, 219, 227, 227, 239, 240, 247, 250, 254, 254, 257, 260, 266, 266, 281, 285, 288, 294, 301, 308, 310, 316, 342, 379, 388, 395, 399, 423, 425, 444, 448, 452, 457, 476, 478, 527, 529, 534, 536, 541, 545, 549, 552, 557, 561, 570, 572, 575, 575, 594, 594, 615, 617, 860, 862, 867, 869, 881, 882, 900, 902, 944, 944, 964, 966, 983, 989, 1001, 1014, 1021, 1025, 1034, 1047, 1070, 1078, 1080, 1090, 1125, 1136, 1151, 1159, 1365, 1365, 1397, 1397, 2534, 2540, 2585, 2590], "q = (1, 0, 1/2)": [86, 86, 94, 94, 98, 98, 101, 101, 112, 112, 119, 119, 123, 123, 137, 137, 151, 151, 154, 154, 158, 158, 163, 163, 174, 174, 182, 182, 183, 183, 190, 190, 195, 195, 205, 205, 218, 218, 218, 218, 230, 230, 243, 243, 247, 247, 260, 260, 264, 264, 274, 274, 289, 289, 296, 296, 307, 307, 324, 324, 382, 382, 397, 397, 423, 423, 442, 442, 462, 462, 484, 484, 525, 525, 539, 539, 543, 543, 551, 551, 559, 559, 568, 568, 577, 577, 593, 593, 615, 615, 862, 862, 870, 870, 882, 882, 902, 902, 944, 944, 966, 966, 983, 983, 1013, 1013, 1021, 1021, 1042, 1042, 1073, 1073, 1095, 1095, 1116, 1116, 1155, 1155, 1365, 1365, 1397, 1397, 2533, 2533, 2591, 2591]}, "dispersion_cm-1": {"(ζ, 0, 0)": {"ζ = 0": [0, 0, 0, 94, 99, 100, 101, 107, 109, 110, 114, 115, 120, 121, 127, 127, 139, "…", 1401, 2552, 2554, 2556, 2597], "ζ = 1/2*": [46, 51, 75, 78, 87, 96, 97, 104, 106, 109, 113, 118, 120, 127, 128, "…", 1400, 2540, 2544, 2560, 2635], "ζ = 1": [53, 57, 59, 85, 87, 95, 99, 102, 106, 111, 114, 124, 124, 128, 137, "…", 1401, 2530, 2539, 2560, 2686]}, "(0, ζ, 0)": {"ζ = 0": [0, 0, 0, 94, 96, 100, 102, 107, 110, 113, 113, 114, 120, 121, 126, 127, 139, "…", 1401, 2527, 2554, 2556, 2730], "ζ = 1/2*": [36, 46, 80, 86, 88, 94, 102, 105, 107, 111, 112, 113, 120, 123, 131, "…", 1401, 2526, 2548, 2555, 2708], "ζ = 1": [53, 57, 59, 85, 87, 95, 99, 102, 106, 111, 114, 124, 124, 128, 137, "…", 1401, 2530, 2539, 2560, 2686]}, "(0, 0, ζ)": {"ζ = 0": [0, 0, 0, 94, 97, 100, 101, 107, 109, 110, 113, 114, 120, 121, 127, 135, 139, "…", 1401, 2534, 2554, 2556, 2597], "ζ = 1/4*": [40, 51, 82, 86, 99, 99, 103, 109, 114, 117, 120, 120, 123, 128, 132, "…", 1400, 2535, 2551, 2561, 2593], "ζ = 1/2": [73, 73, 93, 93, 99, 99, 107, 107, 114, 114, 119, 119, 130, 130, 142, 142, 147, 147, 148, 148, 155, 155, 158, 158, 176, 176, 178, 178, 184, 184, "…", 1160, 1160, 1365, 1365, 1397, 1397, 2541, 2541, 2578, 2578]}}, "density_of_states": {"bin_width_cm-1": 200, "percent_of_modes": [26, 24, 19, 2, 11, 11, 3, 0, 0, 0, 0, 0, 3, 1]}, "mean_frequency_cm-1": 559, "mean_frequency_by_element_cm-1": {"Na": 156, "Ca": 213, "Mn": 192, "H": 1535, "P": 637, "O": 501}, "debye_temperature_of_the_mean_frequency_K": 1073, "widest_gap_cm-1": 1125, "branch_groups": [{"branches": 60, "range_cm-1": [0, 344], "kinetic_energy_percent": {"O": 50, "Mn": 20, "P": 10}}, {"branches": 4, "range_cm-1": [379, 399], "kinetic_energy_percent": {"O": 95}}, {"branches": 2, "range_cm-1": [418, 428], "kinetic_energy_percent": {"O": 97}}, {"branches": 6, "range_cm-1": [440, 501], "kinetic_energy_percent": {"O": 94}}, {"branches": 14, "range_cm-1": [521, 580], "kinetic_energy_percent": {"O": 76, "P": 22}}, {"branches": 4, "range_cm-1": [590, 618], "kinetic_energy_percent": {"O": 80, "P": 18}}, {"branches": 8, "range_cm-1": [855, 925], "kinetic_energy_percent": {"H": 48, "O": 38, "P": 14}}, {"branches": 2, "range_cm-1": [941, 946], "kinetic_energy_percent": {"O": 98}}, {"branches": 10, "range_cm-1": [958, 1050], "kinetic_energy_percent": {"O": 67, "P": 32}}, {"branches": 8, "range_cm-1": [1066, 1166], "kinetic_energy_percent": {"O": 57, "P": 42}}, {"branches": 2, "range_cm-1": [1363, 1374], "kinetic_energy_percent": {"H": 93}}, {"branches": 2, "range_cm-1": [1393, 1401], "kinetic_energy_percent": {"H": 94}}, {"branches": 4, "range_cm-1": [2526, 2730], "kinetic_energy_percent": {"H": 92}}], "zero_point_energy_meV_per_atom": 104.0, "vibrational_free_energy_meV_per_atom": {"50 K": 104, "100 K": 103, "200 K": 95, "298 K": 81, "600 K": 8, "1000 K": -139}, "vibrational_entropy_J_per_K_mol_atoms": {"50 K": 1.0, "100 K": 4.1, "200 K": 10.8, "298 K": 16.5, "600 K": 29.4, "1000 K": 40.6}, "isochoric_heat_capacity_J_per_K_mol_atoms": {"50 K": 2.5, "100 K": 6.9, "200 K": 12.5, "298 K": 15.8, "600 K": 20.8, "1000 K": 23.0}, "isochoric_specific_heat_at_298_K_J_per_g_K": 0.721, "mean_on_site_force_constant_N_per_m": {"Na": 40, "Ca": 129, "Mn": 145, "H": 172, "P": 1012, "O": 349}, "rms_displacement_along_one_axis_at_298_K_Å": {"Na": 0.143, "Ca": 0.092, "Mn": 0.083, "H": 0.144, "P": 0.073, "O": 0.098}, "rms_displacement_along_one_axis_at_0_K_Å": {"Na": 0.074, "Ca": 0.05, "Mn": 0.044, "H": 0.123, "P": 0.041, "O": 0.06}, "rms_displacement_by_axis_at_298_K_Å": {"Na": {"a": 0.149, "b": 0.165, "c": 0.134}, "Ca": {"a": 0.079, "b": 0.088, "c": 0.101}, "Mn": {"a": 0.081, "b": 0.081, "c": 0.086}, "H": {"a": 0.131, "b": 0.127, "c": 0.17}, "P": {"a": 0.074, "b": 0.071, "c": 0.074}, "O": {"a": 0.094, "b": 0.094, "c": 0.105}}}, "structure": {"cell": {"a": 12.523, "b": 12.452, "c": 6.719, "beta": 115.32}, "sites": [["Na", "4e", 0, 0.052, 0.25], ["Ca", "4e", 0, 0.7131, 0.25], ["Mn", "8f", 0.2184, 0.1631, 0.6408], ["H", "8f", 0.1265, 0.5006, 0.8008], ["P", "4e", 0, 0.3099, 0.25], ["P", "8f", 0.2133, 0.1038, 0.1149], ["O", "8f", 0.0451, 0.2373, 0.4565], ["O", "8f", 0.0984, 0.3821, 0.2411], ["O", "8f", 0.1487, 0.0021, 0.5939], ["O", "8f", 0.1527, 0.4223, 0.8402], ["O", "8f", 0.1601, 0.1691, 0.902], ["O", "8f", 0.2171, 0.1704, 0.3082]], "relaxed_in": "r²SCAN+U (U = 1.7 eV on Mn)", "starting_structure": "a measured one from the Crystallography Open Database"}, "ground_state": {"method": "r²SCAN+U", "program": "dft", "energy_above_hull_meV_per_atom": 0, "magnetic_order": "antiferromagnetic"}, "notes_on_the_results": {"notes": ["The zone's boundary is listed only where a wave doubles the cell. The softest mode there has 39% of its kinetic energy on O, 22% on Mn, 18% on P and 15% on Ca, and moves the atoms mostly along c.", "The forces are those of its calculated antiferromagnetic order at 0 K."]}, "run_times": {"this_property": ["r²SCAN+U single point, 290 runs (spin-polarised): from 21 s (84 atoms, 12 k-points) to 3.9 min (168 atoms, 6 k-points) on 16 vCPUs, summing to 4.8 h.", "PBEsol+U single point, 2 runs (84 atoms, spin-polarised): 19 s (12 k-points) and 37 s (54 k-points) on 16 vCPUs (AMD EPYC).", "PBEsol+U relaxation (84 atoms, 12 k-points, spin-polarised, 8 steps): 40 s on 16 vCPUs (AMD EPYC).", "PBEsol+U single point with band energies, 3 runs (84 atoms, 54 k-points, spin-polarised): from 34 s (bands at 11 k-points) to 2.3 min (bands at 55 k-points) on 16 vCPUs (AMD EPYC), summing to 3.7 min.", "PBEsol+U DFPT permittivity and Born charges with their ground state (84 atoms, 12 k-points, further k-points of its own for the field's response, spin-polarised): 2.2 min on 16 vCPUs (AMD EPYC).", "phonopy, phonon spectrum and thermal properties from given force constants (42 atoms): 16 s on 4 vCPUs (AMD EPYC).", "phonopy, phonon density of states from given force constants (42 atoms): 6 s on 4 vCPUs (AMD EPYC).", "phonopy, phonon dispersion from given force constants (42 atoms): 2 s on 4 vCPUs (AMD EPYC).", "Together these used 80 vCPU-hours."]}}